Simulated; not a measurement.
{"formula": "C32H22F2N6NiS4", "space_group": "P-1", "property": "orbital make-up of the electronic states", "method": {"name": "r²SCAN+rVV10, with Löwdin's projections of the states", "program": "our DFT code", "known_error": "In our tests on 61 crystals, our DFT code and VASP agreed within 0.05 eV on a centre and 1 point on a share nine times in ten, but another choice of orbitals often changes a share by 10 to 60% of itself, and typically moves a centre by 0.1 eV, or by 0.3 for an early metal's d and 0.7 for a metal's p."}, "notes": ["Our DFT code projects the states on free atoms' orbitals, made orthogonal by Löwdin's method, and our own script averages over energy, so counts and shares are approximate.", "A shell's centre is the mean energy of the middle 80% of its filled states, over all its element's atoms, and its marks are the means around their 10% and 90% points. Its count includes its share of the bonds, so a formally empty shell has one too.", "Energies are from the valence-band top, and states are counted down to −12 eV. A shell may have gaps between its marks, so its centre is a mean and needn't be a level. Weight in a distant band can pull a mark far out, and the centre too.", "The shares of the highest filled and the lowest empty state are means over any states that are degenerate with them. Those within 0.3 eV can differ, since a flatter band nearby can outweigh that state.", "The rest of the states lies in shells that aren't named, such as most elements' outer s, or in no orbital, as between the atoms. Most metals' empty p shells aren't projected on, so their neighbours' counts and shares take in part of that weight."], "caution": "Some of these results are doubtful; see the notes after them.", "structure": {"cell": {"a": 6.839, "b": 8.848, "c": 13.006, "alpha": 72.15, "beta": 76.33, "gamma": 84.18}, "sites": [["Ni", "1a", 0, 0, 0], ["C", "2i", 0.0133, 0.7332, 0.4405], ["C", "2i", 0.0363, 0.4268, 0.7053], ["C", "2i", 0.1462, 0.6411, 0.2807], ["C", "2i", 0.1697, 0.335, 0.5438], ["C", "2i", 0.1894, 0.4147, 0.6171], ["C", "2i", 0.1723, 0.7211, 0.3532], ["C", "2i", 0.1875, 0.8283, 0.8654], ["C", "2i", 0.2288, 0.2356, 0.2696], ["C", "2i", 0.2655, 0.7364, 0.7933], ["C", "2i", 0.2594, 0.2823, 0.1548], ["C", "2i", 0.2699, 0.0805, 0.3253], ["C", "2i", 0.2857, 0.8057, 0.6787], ["C", "2i", 0.3299, 0.577, 0.8321], ["C", "2i", 0.33, 0.1707, 0.0983], ["C", "2i", 0.3669, 0.0163, 0.1577], ["C", "2i", 0.3652, 0.8048, 0.3308], ["N", "2i", 0.2978, 0.8663, 0.5846], ["N", "2i", 0.3385, 0.9746, 0.2686], ["N", "2i", 0.3863, 0.4459, 0.8622], ["H", "2i", 0.0347, 0.7954, 0.4969], ["H", "2i", 0.0611, 0.4863, 0.7622], ["H", "2i", 0.1753, 0.3192, 0.3164], ["H", "2i", 0.2305, 0.4044, 0.109], ["H", "2i", 0.2695, 0.6316, 0.2127], ["H", "2i", 0.2956, 0.3281, 0.4766], ["H", "2i", 0.255, 0.0358, 0.4141], ["H", "2i", 0.354, 0.2043, 0.0092], ["H", "2i", 0.4079, 0.8034, 0.4067], ["H", "2i", 0.4185, 0.922, 0.12], ["H", "2i", 0.488, 0.755, 0.2795], ["S", "2i", 0.1275, 0.0272, 0.8243], ["S", "2i", 0.1294, 0.7601, 0.0067], ["F", "2i", 0.365, 0.4838, 0.602]], "relaxed_in": "r²SCAN+rVV10", "starting_structure": "a measured one from the Crystallography Open Database"}, "values": {"filled_shells": {"Ni 3d": {"electrons_per_atom": 8.8, "centre_eV": -1.0, "lower_mark_eV": -3.3, "upper_mark_eV": 0.0}, "C 2p": {"electrons_per_atom": 2.6, "centre_eV": -6.18, "lower_mark_eV": -10.2, "upper_mark_eV": -2.7}, "N 2p": {"electrons_per_atom": 3.2, "centre_eV": -5.04, "lower_mark_eV": -8.4, "upper_mark_eV": -3.0}, "H 1s": {"electrons_per_atom": 0.6, "centre_eV": -7.14, "lower_mark_eV": -10.1, "upper_mark_eV": -4.8}, "S 3p": {"electrons_per_atom": 4.3, "centre_eV": -3.15, "lower_mark_eV": -6.4, "upper_mark_eV": -1.1}, "F 2p": {"electrons_per_atom": 5.2, "centre_eV": -7.11, "lower_mark_eV": -10.2, "upper_mark_eV": -4.3}}, "shares_within_0.3_eV_of_the_valence_band_top_percent": {"Ni 3d": 74, "S 3p": 14, "C 2p": 6, "N 2p": 3, "the rest": 3}, "shares_within_0.3_eV_of_the_conduction_band_bottom_percent": {"C 2p": 71, "N 2p": 21, "S 3p": 2, "H 1s": 1, "Ni 3d": 1, "the rest": 5}, "shares_of_the_highest_filled_state_percent": {"Ni 3d": 69, "S 3p": 28, "C 2p": 1, "the rest": 1}, "shares_of_the_lowest_empty_state_percent": {"C 2p": 70, "N 2p": 19, "S 3p": 3, "H 1s": 1, "the rest": 7}}, "ground_state": {"method": "r²SCAN+rVV10", "program": "our DFT code", "energy_above_hull_meV_per_atom": 310, "magnetic_order": "none"}, "notes_on_the_results": {"notes": ["What a shell has below the lowest energy that is counted, as in the 2s bands of N, O and F, is left out, so its count can be short. That limit may run through a band here, so the marks and centres of C 2p, H 1s and F 2p may depend on it.", "The remaining notes are on the crystal's structure and ground state.", "Its volume ends 6% smaller than in the measured structure from which it began. The calculation leaves out thermal and zero-point expansion.", "In our tests on crystals of molecules, so narrow a gap in r²SCAN+rVV10 was typically 40 to 50% narrower than HSE06's."]}, "run_times": {"this_property": ["Our DFT code, r²SCAN+rVV10 single point with density of states (67 atoms, 36 k-points, 315-point k-mesh for the density of states): 6.3 min on 16 vCPUs (Intel Xeon)."]}}